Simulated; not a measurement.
{"formula": "SrSeO4", "space_group": "P2_1/c", "property": "an insulator's quasiparticle gap, as photoemission measures it", "method": {"name": "G₀W₀, starting from the crystal as relaxed in r²SCAN", "program": "dft", "settings": {"start": "PBE"}, "as_run": ["G₀W₀ from PBE, by the DFT code, on the structure that r²SCAN relaxed in the DFT code, with the screening's full dependence on frequency and without spin–orbit coupling or phonons."], "by_quantity": ["band gap, least direct gap: G₀W₀ from PBE"], "in_general": "One step of many-body perturbation theory corrects a starting functional's band edges for screened exchange and correlation. Excitons, phonons and spin–orbit coupling, which usually lower absorption edges, are left out. Started from r²SCAN it averaged 0.1 eV above 24 simple solids' measured gaps, and started from HSE06 0.3, scattering by 0.2. From r²SCAN, shallow filled d levels left gaps too narrow, by 1.4 eV in CuCl and 0.5 in ZnO, probably partly because our basis is incomplete. The DFT code calculates the quasiparticle levels. Our own scripts extrapolate them in plane waves and k-points, interpolate the corrections onto the crystal's denser bands, and for heavy atoms may estimate spin–orbit coupling from its effect in r²SCAN.", "caveats": ["One step of GW depends on its start. From PBE it usually leaves gaps too narrow, most with shallow filled d levels, or where it more than doubles PBE's gap."]}, "notes": ["G₀W₀ from PBE, by the DFT code, on the structure that r²SCAN relaxed in the DFT code, with the screening's full dependence on frequency and without spin–orbit coupling or phonons."], "caution": "Some of these results are doubtful; see the notes after them.", "values": {"band_gap_by_G₀W₀_from_PBE_in_eV": 6.99, "least_direct_gap_by_G₀W₀_from_PBE_in_eV": 7.01, "excess_of_the_least_direct_gap_over_the_band_gap_by_G₀W₀_from_PBE_in_eV": 0.02}, "structure": {"cell": {"a": 6.871, "b": 7.355, "c": 8.665, "beta": 127.03}, "sites": [["Sr", "4e", 0.1787, 0.1567, 0.2795], ["Se", "4e", 0.3085, 0.665, 0.1935], ["O", "4e", 0.1165, 0.6621, 0.6148], ["O", "4e", 0.1913, 0.5047, 0.2469], ["O", "4e", 0.3287, 0.6099, 0.0194], ["O", "4e", 0.4108, 0.2152, 0.1241]], "relaxed_in": "r²SCAN", "starting_structure": "a measured one from the Crystallography Open Database"}, "notes_on_the_results": {"notes": ["Band gap by G₀W₀: 6.99 eV, indirect, from the zone-boundary point k = (0.5, 0, 0) to Γ. The least direct gap is 7.01 eV, at Γ. Other k-points, in another valley or along a flat band, lie so near an edge in energy that whether the gap is direct is too close to tell. Taken at face value, the valence band is 0.02 eV lower at Γ than at the zone-boundary point k = (0.5, 0, 0). Here k is in the reciprocal axes of the conventional cell.", "In PBE, G₀W₀'s two edge states lie 4.02 eV apart. With bare exact exchange in place of PBE's exchange and correlation they would lie 15.1 eV apart, so screening takes back 8.1 eV. The quasiparticles' weights Z are 0.78 at the top and 0.83 at the bottom.", "Convergence: 20 k-points, with the screening and the empty bands cut off at 100 eV, give an unconverged 6.82 eV. Extrapolating the mesh, from 8 and 20 points, changes that by −0.01 eV. Extrapolating the basis, by runs with harder PAW files and cutoffs of up to 260 eV on a coarser mesh, and by a remainder that is fitted to higher cutoffs in small cells, changes it by +0.18 eV. An edge lies between the mesh's points, where the correction is interpolated. The numerical error is about ±0.06 eV, mostly from the basis.", "Spin–orbit coupling changes r²SCAN's gap by under 0.02 eV."], "on_the_method": {"caveats": ["An edge lies between the mesh's points, where the correction is interpolated. The numerical error is about ±0.06 eV, mostly from the basis."], "uncertainty_of_the_calculation": {"band gap": "0.06 eV"}}}, "run_times": {"this_calculation": ["G₀W₀@PBE quasiparticle energies with their ground state, 4 runs (24 atoms): from 80 s (2 k-points, 894 bands, 100 eV screening cutoff) to 11 min (2×2×2 k-mesh, 894 bands, 100 eV screening cutoff) on 4 vCPUs (AMD EPYC), summing to 25 min.", "G₀W₀@PBE quasiparticle energies with their ground state, 2 runs (24 atoms): 7.6 min (20 k-points, 894 bands, 100 eV screening cutoff) and 21 min (2 k-points, 3,428 bands, 260 eV screening cutoff) on 16 vCPUs (AMD EPYC).", "r²SCAN single point with band energies (24 atoms, 36 k-points, bands at 5 k-points): 12 s on 4 vCPUs (AMD EPYC).", "r²SCAN+SOC single point with band energies (24 atoms, 36 k-points, with a search for the band edges over many further k-points): 43 s on 16 vCPUs (Intel Xeon).", "Together these used 9.5 vCPU-hours."]}}